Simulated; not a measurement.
{"formula": "Y12Fe6In", "space_group": "Im-3", "property": "magnetic moments under pressure", "method": {"name": "r²SCAN, from cells of slightly less and more volume with the shape and atoms relaxed, at 0 K", "program": "dft", "known_error": "In our tests of r²SCAN on three strongly magnetic metals, the net moment's fall with pressure was within 12% of the measured one in two of them, but three times too small in YFe₂, and in 29 crystals whose d ln m/d ln V was 1 or more, another meta-GGA found no magnetic order in half, and typically differed by a factor of two in the rest."}, "notes": ["The remaining notes are on the crystal's structure and ground state.", "r²SCAN puts the magnetic metals Cr, Fe and Co too low in energy beside many of their compounds, so one that has been made can seem unstable, most of all where that element is among its competing phases.", "r²SCAN can give a metal moments that are too large, or that the real one lacks, and can choose the wrong order."], "values": {"log_moment_slope_with_log_volume": 0.84, "hydrostatic_bulk_modulus_GPa": 53.5}, "structure": {"cell": {"a": 9.839}, "sites": [["Y", "24g", 0, 0.193, 0.2963], ["Fe", "12e", 0.1112, 0, 0.5], ["In", "2a", 0, 0, 0]], "relaxed_in": "r²SCAN", "starting_structure": "a calculated one from the Alexandria database"}, "ground_state": {"method": "r²SCAN", "program": "dft", "energy_above_hull_meV_per_atom": 83, "magnetic_order": "ferromagnetic"}, "notes_on_the_results": {"notes": ["With 2% less and more volume (steps of 0.02 in ln V), and the shape and atoms relaxed, in the same magnetic order, the pressure changes by +1.11 and −1.03 GPa, which is a bulk modulus of 53.5 GPa.", "The integral of the spin density's size, which is 1.11 μB per atom, changes by −1.72% when squeezed and by +1.66% when stretched, so d ln m/d ln V is 0.84. The net moment changes by −0.126 and +0.125 μB per formula unit."]}, "run_times": {"this_property": ["r²SCAN relaxation in a fixed cell, 3 runs (19 atoms, 6×6×6 k-mesh, spin-polarised): from 72 s to 2.0 min (both of those: 4 steps) on 16 vCPUs (Intel Xeon), summing to 4.5 min."]}}